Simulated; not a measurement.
{"molecule": "MoFCl2", "what": "The cross section and rate for the ionisation of dichlorofluoromolybdenum by electrons, with its polarisability, in the gas", "formula": "Cl2FMo", "about": "Each species is calculated as one molecule in vacuum, in its lowest form found. Molecules are chosen to fill series, and some have never been made.", "series": ["The ions of MFCl2, in the gas", "The ions of MoCl2X, in the gas", "The ions of MoFX2, in the gas", "The ions of MoFₙCl2, in the gas", "The ions of MoF₃₋ₙClₙ, in the gas", "The ions of MoFClₙ, in the gas"], "method": {"structure": "The lowest form found of the neutral, a quartet, from starts that the learned potential OrbMol-v2 proposed. It was relaxed in ωB97X-D3(BJ), in PySCF.", "cross_section": "The binary-encounter-Bethe (BEB) model of Kim and Rudd (Phys. Rev. A 50, 3954), a formula with no fitted constant, on the binding and kinetic energies of Hartree–Fock orbitals from PySCF 2.15.1. Those are in def2-TZVP. The level with the largest share (81%) of the orbital that ωB97X-D3(BJ)'s ion lacks is moved to ωB97M-V's vertical ionisation energy, as is any that lies above that, and the others keep Hartree–Fock's energies, which are often too deep. The rates depend strongly on those levels, so they're rougher than the peak. It's the total over all the ions that a collision gives, but leaves out excitation followed by autoionisation. Orbitals of like energies are listed together. Atoms beyond Ne have that basis uncontracted, and SBKJC core potentials, after Huo and Kim (Chem. Phys. Lett. 319, 576). Ionisation from those cores is left out.", "on_G₀W₀'s_levels": "The same sum, on ωB97X-D3(BJ)'s orbitals in that basis, with their binding energies from PySCF's G₀W₀ (density-fitted, by analytic continuation), and with no level moved. Each estimates a band of the photoelectron spectrum, without spin–orbit coupling, though beyond about 20 eV a real band often breaks up into satellites. Levels that DFT puts deeper than 40 eV only keep DFT's energies, and are marked so. A level's make-up is Löwdin's, in the free atoms' orbitals. Each spin has levels of its own, which only roughly stand for the ion's multiplets.", "dipole_and_polarisability": "ωB97M-V without its VV10 term, in PySCF, with all electrons in x2c-TZVPPall and diffuse functions. The polarisability is the electronic part alone, from the dipole in small static fields."}, "checks_against_measurements": ["On 1 measured peak cross section of a transition metal's compound, BEB on Hartree–Fock's levels is off by 0.30 Å² (2.0%), but that is too few to judge. BEB on G₀W₀'s levels is off by 9.7%.", "The rates, and the cross sections away from the peak, aren't checked.", "On 23 measured first photoelectron bands of transition metals' compounds (mostly closed shells), G₀W₀ is off by a mean of 0.25 eV (2.6%) and at most 0.7 eV, which passes the limit of 5% that was set beforehand. Their deeper levels aren't checked.", "On 16 measured polarisabilities (of hydrides, halides, three metallocenes and OsO4), ωB97M-V is off by a mean of 0.31 Å³ (3.6%), which passes the limit of 6% that was set beforehand, as do its trends. It had no case like this one, so this counts as unchecked."], "vertical_ionisation_energy_eV": {"ωB97M-V": 9.48, "PBE0-D3(BJ)": 9.39, "r²SCAN-D4": 9.11, "B2GP-PLYP-D3(BJ)": 9.27, "CCSD(T)": 9.35}, "Hartree–Fock_orbitals_[binding_eV,kinetic_eV,electrons]": [[11.4, 42.8, 1], [12.0, 43.0, 1], [12.0, 52.3, 1, "moved to the ionisation energy"], [13.0, 23.5, 2], [13.2, 22.6, 2], [13.5, 23.6, 2], [14.4, 29.7, 1], [14.4, 39.2, 1], [14.5, 32.7, 1], [14.9, 25.6, 1], [15.4, 32.5, 1], [15.4, 38.6, 1], [17.8, 77.7, 3], [18.7, 79.4, 3], [29.6, 15.9, 4], [42.1, 106.2, 2], [48.8, 51.6, 1], [51.5, 50.7, 2], [55.6, 50.2, 2], [56.9, 49.7, 1], [82.6, 33.2, 1], [86.8, 32.7, 1], [715.3, 1013.4, 2]], "BEB_cross_section_Å²": {"10 eV": 0.0277, "12 eV": 0.165, "15 eV": 1.03, "20 eV": 3.48, "30 eV": 6.98, "50 eV": 9.97, "70 eV": 10.8, "100 eV": 10.7, "200 eV": 8.73, "500 eV": 5.26, "1000 eV": 3.23}, "its_peak": {"eV": 80, "Å²": 10.8}, "BEB_rate_coefficient_for_Maxwellian_electrons_m³_per_s": {"kT = 2 eV": {"value": 1.6e-16, "with_the_methods'_highest_and_lowest_ionisation_energies": [1.6e-16, 1.8e-16]}, "kT = 3 eV": {"value": 1.6e-15, "with_the_methods'_highest_and_lowest_ionisation_energies": [1.6e-15, 1.7e-15]}, "kT = 5 eV": {"value": 1.2e-14, "with_the_methods'_highest_and_lowest_ionisation_energies": [1.2e-14, 1.2e-14]}, "kT = 10 eV": {"value": 6.9e-14, "with_the_methods'_highest_and_lowest_ionisation_energies": [6.9e-14, 6.9e-14]}}, "on_G₀W₀'s_levels": {"G₀W₀_levels_[binding_eV,kinetic_eV,electrons,make-up]": [[9.5, 49.3, 1, "58% Mo 4d, 40% Cl 3p"], [9.6, 62.4, 1, "69% Mo 4d"], [10.0, 44.6, 1, "72% Mo 4d"], [12.3, 24.0, 3, "97% Cl 3p"], [12.6, 24.4, 2, "89% Cl 3p"], [12.8, 27.0, 2, "86% Cl 3p"], [13.3, 30.5, 1, "60% Cl 3p, 39% Mo 4d"], [13.5, 37.0, 2, "73% Cl 3p"], [13.9, 26.3, 1, "81% Cl 3p"], [14.2, 29.2, 1, "72% Cl 3p, 22% Mo 4d"], [15.2, 79.5, 1, "91% F 2p"], [15.6, 72.3, 2, "77% F 2p"], [16.1, 79.3, 2, "82% F 2p"], [16.4, 80.5, 1, "80% F 2p"], [25.0, 16.1, 4, "91% Cl 3s"], [36.1, 108.2, 2, "90% F 2s"], [44.9, 51.1, 1, "100% Mo 4p", "DFT's"], [46.8, 50.1, 2, "96% Mo 4p", "DFT's"], [48.5, 50.1, 3, "98% Mo 4p", "DFT's"], [73.5, 33.3, 1, "99% Mo 4s", "DFT's"], [75.5, 33.1, 1, "99% Mo 4s", "DFT's"], [674.0, 1012.9, 2, "100% F 1s", "DFT's"]], "BEB_cross_section_Å²": {"10 eV": 0.0459, "12 eV": 0.368, "15 eV": 1.79, "20 eV": 4.8, "30 eV": 8.77, "50 eV": 11.9, "70 eV": 12.7, "100 eV": 12.5, "200 eV": 10.0, "500 eV": 5.99, "1000 eV": 3.65}, "its_peak": {"eV": 76, "Å²": 12.7}, "BEB_rate_coefficient_for_Maxwellian_electrons_m³_per_s": {"kT = 2 eV": 2.8e-16, "kT = 3 eV": 2.4e-15, "kT = 5 eV": 1.7e-14, "kT = 10 eV": 8.8e-14}, "agreement": "Its first level, at 9.52 eV, is within 1% of ωB97M-V's vertical ionisation energy without its spin–orbit shift. Its peak is 18% above that on Hartree–Fock's levels, and its rate at kT = 3 eV is 55% above theirs."}, "in_ωB97M-V": {"dipole_moment_D": 0.08, "mean_polarisability_Å³": 9.93}, "atoms_in_ωB97X-D3(BJ)_Å": "Mo 0.000 0.000 0.000; F 0.417 -1.796 0.101; Cl -2.021 0.665 -0.709; Cl 1.502 1.558 0.588", "run_times": ["ωB97X-D3(BJ) relaxations of a neutral species, with its vibrations, and its single points in four functionals and with spin–orbit coupling, and its ions at that structure, its Hartree–Fock orbitals and its dipole in small fields, in PySCF (4 atoms): 825 s on 4 vCPUs (AMD EPYC).", "ωB97X-D3(BJ) single points of a neutral and its cation, with the neutral's Hartree–Fock orbitals and G0W0 levels, in PySCF (4 atoms): 75 s on 4 vCPUs (Intel Xeon)."]}